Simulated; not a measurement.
{"formula": "Sr9Co2Mn5O21", "space_group": "C2/c", "property": "magnetic ground state among collinear orders", "method": {"name": "r²SCAN+U (U = 2.3 eV on Co and 1.7 eV on Mn)", "program": "dft", "known_error": "On oxides and halides with a U in our tests, it told rightly whether a magnet has a net moment or is an antiferromagnet in 158 of 184, missed measured ordered moments by 0.3 μB on average, and gave an order to 10 of 11 that really have none. Its competing phases and elements may have used any of our builds. Put on one zero, their energies agreed within 0.13 meV per atom in nine of ten, but about one magnetic run in fifty ended in another state."}, "notes": ["The moments are spins alone, and a site's is that within a sphere whose radius is about 0.4 of its atom's shortest bond.", "A label such as Mn1 counts that element's sites, in the structure's order.", "In our tests on oxides, the gap in r²SCAN with a U missed measured ones by 0.5 eV on average, and was about as often too wide as too narrow.", "With a U, an order of the d orbitals can distort a crystal far more than it really does."], "caution": "Some of these results are doubtful; see the notes after them.", "values": {"magnetic_order": "antiferromagnetic", "kind_of_order_is_decided_in_this_method": false, "net_moment_μB_per_formula_unit": 0.0, "site_moments_μB": {"Co": [2.59, -2.59], "Mn1": [2.54, -2.54], "Mn3": [2.48, -2.48], "Mn2": [2.53, -2.53], "O3": [0.04, -0.04], "O8": [0.05, -0.05], "O2": [0.05, -0.05], "O5": [0.04, -0.04], "O11": [0.05, -0.05]}, "list_of_orders": [{"order": "the ground state's order (spins opposed in all of the Mn1–Mn3 pairs at 2.53 Å, all of the Co–Mn3 pairs at 2.57 Å, none of the Co–Mn1 pairs at 5.58 Å and 1/3 of the Mn3–Mn3 pairs at 5.62 Å)", "energy_meV_per_magnetic_atom": -13.2}, {"order": "spins opposed in all of the Mn1–Mn3 pairs at 2.53 Å, all of the Co–Mn3 pairs at 2.57 Å, all of the Co–Mn1 pairs at 5.58 Å and all of the Mn3–Mn3 pairs at 5.62 Å", "energy_meV_per_magnetic_atom": -13.0}, {"order": "spins opposed in all of the Mn1–Mn3 pairs at 2.53 Å, half of the Co–Mn3 pairs at 2.57 Å, half of the Co–Mn1 pairs at 5.58 Å and all of the Mn3–Mn3 pairs at 5.62 Å", "energy_meV_per_magnetic_atom": -12.7}, {"order": "Co opposed to Mn (spins opposed in none of the Mn1–Mn3 pairs at 2.53 Å, all of the Co–Mn3 pairs at 2.57 Å, all of the Co–Mn1 pairs at 5.58 Å and none of the Mn3–Mn3 pairs at 5.62 Å)", "energy_meV_per_magnetic_atom": -2.6}, {"order": "parallel spins", "energy_meV_per_magnetic_atom": 0}]}, "structure": {"cell": {"a": 16.623, "b": 9.592, "c": 13.204, "beta": 114.78}, "sites": [["Sr", "4e", 0, 0.574, 0.25], ["Sr", "8f", 0.0659, 0.0719, 0.9147], ["Sr", "8f", 0.1105, 0.3936, 0.0846], ["Sr", "8f", 0.1615, 0.0874, 0.2497], ["Sr", "8f", 0.2091, 0.428, 0.4139], ["Co", "8f", 0.1102, 0.2484, 0.5729], ["Mn", "4c", 0.25, 0.25, 0], ["Mn", "8f", 0.035, 0.2492, 0.3566], ["Mn", "8f", 0.1799, 0.2515, 0.7903], ["O", "4e", 0, 0.0975, 0.25], ["O", "8f", 0.0142, 0.165, 0.0546], ["O", "8f", 0.0621, 0.4096, 0.4465], ["O", "8f", 0.0758, 0.3248, 0.2503], ["O", "8f", 0.0785, 0.1601, 0.7026], ["O", "8f", 0.1355, 0.3143, 0.9024], ["O", "8f", 0.1413, 0.4071, 0.705], ["O", "8f", 0.1471, 0.1729, 0.4467], ["O", "8f", 0.2097, 0.1585, 0.0977], ["O", "8f", 0.2263, 0.0957, 0.9016], ["O", "8f", 0.233, 0.1899, 0.7023]], "relaxed_in": "r²SCAN+U (U = 2.3 eV on Co and 1.7 eV on Mn)", "starting_structure": "a calculated one from the Materials Project"}, "ground_state": {"method": "r²SCAN+U", "program": "dft", "energy_above_hull_meV_per_atom": 2}, "notes_on_the_results": {"notes": ["By their coarse meshes of k-points, the list's energies can be several meV off.", "The crystal's relaxation began in space group R-3c with 74 atoms in the primitive cell, and didn't keep that symmetry.", "The magnetic order is undecided, since the lowest states are too close to rank with confidence. One of them has a net moment of 3.0 μB per formula unit, and the values are for another. Spins are opposed in all of the Mn1–Mn3 pairs at 2.51 Å and in all of the Mn2–Mn2 pairs at 2.56 Å.", "This is the lowest state found from 79 collinear starts. The list's distances and energies, per Co or Mn atom, are from rougher runs with fewer k-points, on the structure relaxed from parallel spins. With the two compared states relaxed and with the full k-points, this state lies 16.9 meV per Co or Mn atom below parallel spins. The list leaves out further states, from −12.5 up.", "The electrons with a U may settle in several states, and this is the lowest that a search found in this cell. The orbitals with a U have less symmetry than the starting structure, and the atoms were free to follow. A run that starts from free atoms' orbitals, with high parallel spins, ends instead in a metal. That lies 52 meV per atom above the lowest state that a search of the orbitals finds, with both on a starting guess that a learned potential had relaxed and DFT hadn't."]}}